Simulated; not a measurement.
{"formula": "LiSn2F5", "space_group": "Cc", "property": "relaxed structure and formation energy", "method": {"name": "r²SCAN", "program": "dft", "known_error": "On oxides and halides in our tests, it missed measured formation enthalpies by 0.07 eV per atom and volumes by 1% on average. Its competing phases and elements may have used any of our builds. Put on one zero, their energies agreed within 0.13 meV per atom in nine of ten, but about one magnetic run in fifty ended in another state."}, "notes": ["A learned potential took the relaxation's first steps, and DFT finished it. No distortion of lower symmetry was looked for, except any that an order of spins or orbitals brings, so the crystal may be unstable against one.", "The values with spin–orbit coupling rest on a further run, with no atom moved. All the others leave it out.", "The hull is built from a list of measured and predicted phases of these elements, in the same method. Most of those were relaxed by a learned potential and then loosely by DFT, which in a few left the potential's cell as it was.", "A label such as Sn1 counts that element's sites, in the structure's order.", "The formation energy is relative to bcc Li, grey Sn and F₂ molecules.", "The gap of a halide in r²SCAN is typically 25 to 35% too narrow, by our tests."], "structure": {"cell": {"a": 13.153, "b": 5.299, "c": 8.333, "beta": 124.84}, "sites": [["Li", "4a", 0, 0.0082, 0], ["Sn", "4a", 0.1216, 0.4632, 0.4224], ["Sn", "4a", 0.3196, 0.0052, 0.3904], ["F", "4a", 0.0121, 0.1856, 0.2167], ["F", "4a", 0.0507, 0.34, 0.5946], ["F", "4a", 0.1752, 0.0508, 0.0885], ["F", "4a", 0.3338, 0.3638, 0.8275], ["F", "4a", 0.4447, 0.1614, 0.318]], "relaxed_in": "r²SCAN", "before_relaxation": {"source": "a calculated one from the Alexandria database", "space_group": "Cc", "cell": {"a": 13.438, "b": 5.411, "c": 8.345, "beta": 125.4}, "sites": [["Li", "4a", 0, 0.0098, 0], ["Sn", "4a", 0.1237, 0.4712, 0.4296], ["Sn", "4a", 0.3235, 0.0076, 0.4046], ["F", "4a", 0.0078, 0.1932, 0.2162], ["F", "4a", 0.0549, 0.3331, 0.6078], ["F", "4a", 0.1763, 0.0792, 0.0936], ["F", "4a", 0.3308, 0.3634, 0.8327], ["F", "4a", 0.4453, 0.1642, 0.3244]]}}, "values": {"formation_energy_eV_per_atom": -2.539, "energy_above_hull_meV_per_atom": 59, "cohesive_energy_eV_per_atom": 4.1, "band_gap_eV": 3.57, "gap_is_direct": false, "least_direct_gap_eV": 3.96, "density_g_per_cm3": 4.73, "volume_Å3_per_atom": 14.9, "magnetic_order": "none", "formation_energy_with_spin_orbit_eV_per_atom": -2.531, "band_gap_with_spin_orbit_eV": 3.53, "least_direct_gap_with_spin_orbit_eV": 3.91, "dimensions_of_bonding": 3, "is_polar": true, "nearest_neighbours_Å": {"Li–F": 1.96, "Sn–F": 2.06}, "neighbours": {"Li": "6 F (5 at 1.96 to 2.15 and 1 at 2.66 Å) [LiF₆ octahedron, uneven bonds, angles 74 to 109°]", "Sn1": "5 F (3 at 2.09 to 2.23 and 2 at 2.55 to 2.82 Å) [2 more F at 2.95 Å]", "Sn2": "4 F (3 at 2.06 to 2.21 and 1 at 2.64 Å) [SnF₄, all to one side, with angles of 63 to 136°; 1 more F at 2.94 Å]", "F1": "2 Li at 1.96 and 2.66 Å and 1 Sn at 2.09 Å", "F2": "1 Li at 1.97 Å and 3 Sn (1 at 2.21, 1 at 2.55 and 1 at 2.64 Å)", "F3": "1 Li at 1.99 Å and 2 Sn at 2.13 and 2.82 Å", "F4": "1 Li at 1.96 Å and 1 Sn at 2.06 Å", "F5": "1 Li at 2.15 Å and 2 Sn at 2.21 and 2.23 Å"}, "shortest_distances_of_other_pairs_Å": {"Li–Sn": 3.22, "Sn–Sn": 3.68}, "lowest_mixture_of_other_formulas": [{"formula": "SnF2", "space_group": "Pbcn", "share_of_atoms": 0.75, "formation_energy_eV_per_atom": -2.406, "structure_is_from": "our own calculations"}, {"formula": "LiF", "space_group": "Fm-3m", "share_of_atoms": 0.25, "formation_energy_eV_per_atom": -3.171, "structure_is_from": "the Materials Project"}], "energy_above_that_mixture_meV_per_atom": 59}, "notes_on_the_results": {"notes": ["Through its 6 F, Li shares edges with 3 Sn, and corners with 2 Li (Li–F–Li 128°) and 4 Sn. Through its 5 F, Sn1 shares edges with 2 Li and 1 Sn, and corners with 2 Li and 4 Sn (Sn–F–Sn 98 to 123°). Through its 4 F, Sn2 shares edges with 1 Li and 1 Sn, and corners with 2 Li and 2 Sn (Sn–F–Sn 98 to 119°).", "Another structure of this formula, one built by analogy with a form of NaSn₂F₅, in space group P4_2bc, lies 53 meV per atom below the crystal. That structure has a formation energy of −2.592 eV per atom and 15.5 Å³ per atom, and is listed with 64 atoms in its primitive cell. On its own mesh of k-points, that structure's gap is 3.4 eV in r²SCAN.", "The SnF₂ in the mixture lies 4 meV per atom below a measured form, which is in space group C2/c (COD 1523455).", "The relaxed crystal is itself among the listed phases, one from Alexandria.", "No moments survive from a start with parallel spins.", "The band gap is indirect, from a point near k = (0.04, 0, −0.25) to a point near k = (1, 0.35, 0). The least direct gap lies at a point near k = (0.87, 0.37, 0.08). Here k is in the reciprocal axes of the conventional cell."]}, "run_times": {"relaxation_and_ground_state": ["The learned potential PET-MAD, first guess at the structure, which DFT may not use (16 atoms): 9 s on 4 vCPUs (AMD EPYC).", "r²SCAN single point, 3 runs (16 atoms): from 11 s (24 k-points) to 1.7 min (180 k-points) on 4 vCPUs, summing to 2.1 min.", "r²SCAN relaxation (16 atoms, 45 k-points, 8 steps): 30 s on 4 vCPUs (Intel Xeon 6975P-C).", "r²SCAN single point with band energies, 3 runs (16 atoms, 45 k-points): from 10 s (bands at 20 k-points) to 40 s (bands at 91 k-points) on 4 vCPUs, summing to 73 s.", "r²SCAN+SOC single point with band energies (16 atoms, 24 k-points, bands at 13 k-points): 21 s on 4 vCPUs (AMD EPYC 9R45).", "Together these used 17 vCPU-minutes."]}}